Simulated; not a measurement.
{"formula": "Ca4RuO6", "space_group": "R-3c", "property": "magnetic ground state among collinear orders", "method": {"name": "r²SCAN", "program": "dft", "known_error": "On insulators without a U in our tests, it told rightly whether a magnet has a net moment or is an antiferromagnet in 124 of 135, missed measured ordered moments by 0.4 μB on average, and gave an order to 9 of 22 that really have none."}, "notes": ["The moments are spins alone, and a site's is that within a sphere whose radius is about 0.4 of its atom's shortest bond. That holds only a third to three quarters of a 4d or 5d ion's spin."], "caution": "Some of these results are doubtful; see the notes after them.", "structure": {"cell": {"a": 9.36, "c": 11.048}, "sites": [["Ca", "6a", 0, 0, 0.25], ["Ca", "18e", 0.3591, 0, 0.25], ["Ru", "6b", 0, 0, 0], ["O", "36f", 0.0331, 0.1915, 0.397]], "relaxed_in": "r²SCAN", "starting_structure": "a calculated one from the Alexandria database"}, "values": {"magnetic_order": "antiferromagnetic", "kind_of_order_is_decided_in_this_method": true, "net_moment_μB_per_formula_unit": 0.0, "site_moments_μB": {"Ru": [1.14, -1.14], "O": [0.06, -0.06]}, "list_of_orders": [{"order": "the ground state's order (spins opposed in all of the Ru–Ru pairs at 5.52 Å, all at 5.71 Å and none at 6.54 Å)", "energy_meV_per_magnetic_atom": -13.2}, {"order": "spins opposed in none of the Ru–Ru pairs at 5.52 Å, 2/3 at 5.71 Å and 2/3 at 6.54 Å", "energy_meV_per_magnetic_atom": -9.2}, {"order": "spins opposed in half of the Ru–Ru pairs at 5.52 Å, half at 5.71 Å and all at 6.54 Å", "energy_meV_per_magnetic_atom": -7.9}, {"order": "spins opposed in half of the Ru–Ru pairs at 5.52 Å, half at 5.71 Å and 1/3 at 6.54 Å", "energy_meV_per_magnetic_atom": -7.3}, {"order": "parallel spins", "energy_meV_per_magnetic_atom": 0}]}, "ground_state": {"method": "r²SCAN", "program": "dft", "energy_above_hull_meV_per_atom": 15}, "notes_on_the_results": {"notes": ["By their coarse meshes of k-points, the list's energies can be several meV off.", "Spins are opposed in all of the Ru–Ru pairs at 5.52 Å and in all at 5.71 Å. The spins form alternating (101) layers, 3.3 Å apart.", "This is the lowest state found from seven collinear starts. The list's distances and energies, per Ru, are from rougher runs with fewer k-points, on the structure relaxed from parallel spins. With the full k-points, and relaxed only where that promised a gain, this state lies 13.2 meV per Ru below parallel spins. The list leaves out further states, from −5.8 up. In the list, the state at 0 is a metal.", "Without a U, the gap in r²SCAN of a compound with moments on an open d shell can be several times too narrow.", "The ground state leaves out spin–orbit coupling, which is strong on Ru, and can change or remove the moments, and with them the order and any gap."]}}